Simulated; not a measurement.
{"formula": "RbMnPS4", "space_group": "I4/mcm", "property": "magnetic ground state among collinear orders", "method": {"name": "r²SCAN+rVV10", "program": "dft", "known_error": "On insulators without a U in our tests, it told rightly whether a magnet has a net moment or is an antiferromagnet in 124 of 135, missed measured ordered moments by 0.4 μB on average, and gave an order to 9 of 22 that really have none. Its competing phases and elements may have used any of our builds. Put on one zero, their energies agreed within 0.13 meV per atom in nine of ten, but about one magnetic run in fifty ended in another state."}, "notes": ["The moments are spins alone, and a site's is that within a sphere whose radius is about 0.4 of its atom's shortest bond.", "Without a U, the gap in r²SCAN+rVV10 of a compound with moments on an open d shell can be several times too narrow."], "caution": "Some of these results are doubtful; see the notes after them.", "structure": {"cell": {"a": 8.229, "c": 12.445}, "sites": [["Rb", "4a", 0, 0, 0.25], ["Mn", "4d", 0, 0.5, 0], ["P", "4b", 0, 0.5, 0.25], ["S", "16l", 0.1391, 0.6391, 0.1481]], "relaxed_in": "r²SCAN+rVV10", "starting_structure": "a calculated one from the Open Quantum Materials Database"}, "values": {"magnetic_order": "antiferromagnetic", "kind_of_order_is_decided_in_this_method": true, "net_moment_μB_per_formula_unit": 0.0, "site_moments_μB": {"Mn": [4.27, -4.27]}, "list_of_orders": [{"order": "the ground state's order (spins opposed in none of the Mn–Mn pairs at 5.82 Å and all at 6.22 Å)", "energy_meV_per_magnetic_atom": -7.5}, {"order": "spins opposed in half of the Mn–Mn pairs at 5.82 Å and all at 6.22 Å", "energy_meV_per_magnetic_atom": -5.6}, {"order": "spins opposed in half of the Mn–Mn pairs at 5.82 Å and half at 6.22 Å", "energy_meV_per_magnetic_atom": -3.7}, {"order": "spins opposed in all of the Mn–Mn pairs at 5.82 Å and all at 6.22 Å", "energy_meV_per_magnetic_atom": -3.5}, {"order": "parallel spins", "energy_meV_per_magnetic_atom": 0}]}, "ground_state": {"method": "r²SCAN+rVV10", "program": "dft", "energy_above_hull_meV_per_atom": 100}, "notes_on_the_results": {"notes": ["By their coarse meshes of k-points, the list's energies can be several meV off.", "Spins are parallel out to 5.82 Å, and opposed in all of the Mn–Mn pairs at 6.22 Å and in none at 8.23 Å. The spins form alternating (001) layers, 6.2 Å apart.", "This is the lowest state found from seven collinear starts. The list's distances and energies, per Mn, are from rougher runs with fewer k-points, on the structure relaxed from parallel spins. With the full k-points, and relaxed only where that promised a gain, this state lies 7.3 meV per Mn below parallel spins. Relaxing this order promised next to no gain, so its structure is the one to which the parallel start relaxed. In rougher runs, whose k-points may differ, another magnetic order lies only 1.9 meV per Mn above the one that is given, and has a gap in r²SCAN+rVV10 that is about 0.4 eV narrower. The list leaves out further states, from −3.4 up."]}}